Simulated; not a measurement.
{"step": "SiClI* → SiI* + Cl*", "face": "ZrSi₂(021)", "about": "Part of a network of reactions for the thermal atomic layer deposition of ZrSi2 on itself. The slab was cut from the crystal at rev-vdW-DF2's lattice (a = 3.698, b = 14.789, c = 3.674 Å), and is 8.9 Å thick, with its lowest 56% of atoms held and Si outermost. In rev-vdW-DF2 it had the lowest surface energy, by only 2.8%, of 36 endings of 9 low-index faces that aren't polar, each in its smallest cell, at chemical potentials midway between those of the film's equilibria with its two neighbouring solids. In rev-vdW-DF2's tests of this slab with Cl, CO and an adatom, a finer k-mesh than the energies' moved an energy of adsorption by up to 0.02 eV (1.3%), a wider cell (where the site was the same) by 0.03 eV (2.3%), and more held layers by 0.10 eV (7.1%), where the percentages are of those energies' mean size. By rev-vdW-DF2's static energies this ending would take up more Si even at the film's Si-poor limit, so a lone fragment here binds to a face that would probably be partly covered.", "method": "Plane-wave PAW DFT in our DFT code. rev-vdW-DF2 made the structures and vibrations, from starts that learned potentials proposed, and r²SCAN+rVV10, optB88-vdW and RPBE are single points on those structures. optB88-vdW is close kin to rev-vdW-DF2, so their agreement shows little, and RPBE has no dispersion, so it binds large fragments too weakly. A star marks what is adsorbed. Each fragment is alone in its cell on a clean face, where a film that grows is crowded and rough. Energies are electronic, with no zero-point energy unless they say so. The slab is Zr18Si36, with its lowest 30 atoms held, in a cell of 0.92 nm² by 25 Å, with a dipole correction. Its k-mesh is 2×2 shifted for structures and 3×3 for energies, which are extrapolated from a Gaussian smearing of 0.2 eV. Each energy had a search for lower electronic states. rev-vdW-DF2's also tested for a magnet, and the other methods have spin only where it found one. Wavenumbers are with the slab held still, so by the reduced mass the stretch of a bond to one of its atoms is too low, by up to about half where that atom is much the lighter. Reactants and products are each at their lowest found, and apart, from runs that aren't among those timed here. Atoms count as bonded within 1.22 times the sum of their covalent radii plus 0.1 Å, and hollows of different stacking aren't told apart.", "search": "The learned potential PET-MAD began 18 scans and 40 guesses with the bonds half made, and refined the lowest, which it also tried at 24 other places. Another learned potential climbed from 32 copies of the lowest tops. DFT tried 4 of the lowest paths, and a lower one may exist. Moves between sites and conformers are taken to be faster than the step. One calculator jumped between all these structures, which is the likely cause of any warning on its trajectory's energy.", "known_errors": ["Against 15 barriers of small molecules on Ru, Rh, Ir and NiAl, derived from measurements (three are those of functionals that match molecular beams, one of them RPBE), the mean absolute error was 0.41 eV (46% of the mean size) in rev-vdW-DF2, 0.50 (55%) in r²SCAN+rVV10, 0.35 (39%) in optB88-vdW and 0.16 (18%) in RPBE. On average rev-vdW-DF2 put the 7 from the gas 0.56 eV (77%) too low, the 5 splittings on the surface 0.29 eV (31%) too low and the 3 recombinations 0.28 eV (22%) too high. In rev-vdW-DF2, 29 differences between them of over 0.2 eV (0.87 on average) were 58% off, and 86% had the right sign. So rev-vdW-DF2 missed our pass mark (0.2 eV and 25%, with differences under 50% off and 85% right in sign). RPBE met it. Trends between faces are barely tested. No measured case had a halogen, a precursor or a large ligand, or was on Mo or a silicide.", "A random 162 steps were searched again on PET-MAD alone, about three times as hard and from another seed. In rev-vdW-DF2 its top was over 0.1 eV lower (about 14% of a typical barrier) in 24, and that much higher in 11. Only 10 of the lower ones were converged saddles that lead to the products, and those were at most 0.5 eV lower.", "As a test of the program alone, VASP made r²SCAN+rVV10 single points on the same structures for 1099 steps of smaller fragments without spin. Its barriers differed from our DFT code's by a mean 0.004 eV (0.6% of their mean size), and by at most 0.03."], "outcome": "The top is a saddle that was converged on DFT's forces, with a negative curvature along its mode. DFT relaxations from its two sides gave the structures before and after it. Those could stop at 0.05 eV/Å, so either may be a shelf and no true minimum. The saddle's mode hardly changes the reacting Cl–Si distance, so it's mainly another motion, such as a turn, a slide or an approach to the slab.", "top_above_the_reactants_eV": {"rev-vdW-DF2": 0.22, "r²SCAN+rVV10": 0.33, "optB88-vdW": 0.25, "RPBE": 0.28, "range": "0.11 eV, 41% of their mean size (0.11 eV without RPBE)"}, "reaction_energy_eV": {"rev-vdW-DF2": -0.89, "r²SCAN+rVV10": -0.94, "optB88-vdW": -0.81, "RPBE": -0.85, "range": "0.13 eV, 15% of their mean size (0.13 eV without RPBE)", "signs": "agree"}, "rates": {"about": "By transition-state theory, at kT/h over the highest in free energy of the top and the two sides, with no tunnelling, diffusion or count of equivalent paths. Where two fragments meet, a constant is per site, and is to be multiplied by both coverages. The adsorbate's atoms vibrate harmonically on a rigid slab, with imaginary modes and those under 50 cm⁻¹ raised to that, which understates the entropy of what is loosely bound.", "°C": [200, 300, 400], "forward": {"rev-vdW-DF2_zero_point_change_to_the_top_eV": -0.01, "rev-vdW-DF2_prefactor_over_the_top_at_300_°C_per_s": "1.5e+12", "log10_rate_constant_per_s": {"rev-vdW-DF2": [9.9, 10.3, 10.6], "r²SCAN+rVV10": [8.7, 9.4, 9.8], "optB88-vdW": [9.6, 10.1, 10.4], "RPBE": [9.4, 9.9, 10.2], "range": [1.2, 0.9, 0.8], "range_without_RPBE": [1.2, 0.9, 0.8]}}, "backward": {"rev-vdW-DF2_zero_point_change_to_the_top_eV": -0.01, "rev-vdW-DF2_prefactor_over_the_top_at_300_°C_per_s": "3.9e+12", "log10_rate_constant_per_s": {"rev-vdW-DF2": [0.8, 2.9, 4.4], "r²SCAN+rVV10": [-0.8, 1.5, 3.2], "optB88-vdW": [1.4, 3.4, 4.7], "RPBE": [0.7, 2.8, 4.3], "range": [2.2, 1.9, 1.5], "range_without_RPBE": [2.2, 1.9, 1.5]}}}, "in_rev-vdW-DF2": {"apart": {"SiClI*": "Si to 2 Si and 1 Zr", "Cl*": "Cl to 1 Si and 1 Zr", "SiI*": "Si to 3 Si and 2 Zr"}, "along_the_path": {"before": {"eV_against_the_top_on_the_structures_mesh": -0.23, "parting_Cl1–Si2_Å": 2.1, "bonded": "Si to 2 Si and 1 Zr"}, "top": {"eV_against_the_top_on_the_structures_mesh": 0.0, "parting_Cl1–Si2_Å": 2.32, "bonded": "Cl to 1 Zr; Si to 2 Si and 1 Zr"}, "after": {"eV_against_the_top_on_the_structures_mesh": -0.71, "parting_Cl1–Si2_Å": 4.12, "bonded": "Cl to 1 Si and 2 Zr; Si to 3 Si and 2 Zr"}}, "at_the_top": {"bonds_to_the_slab_Å": {"Cl1–Zr(s)": [2.77], "Si2–Si(s)": [2.35, 2.53], "Si2–Zr(s)": [3.19]}, "own_bonds_Å": {"Cl1–Si2": 2.32, "Si2–I3": 2.51}, "bader_charge_e": -0.47, "bader_charges_e": {"Cl1": -0.69, "Si2": 0.64, "I3": -0.42}, "work_function_eV": {"clean": 4.95, "with_it": 5.19}, "d_band_centre_of_the_bonded_atoms_when_clean_eV": 1.3, "largest_move_of_a_slab_atom_Å": 0.25, "wavenumbers_cm-1": "13i 31 48 80 133 152 229 260 354", "structure_Å": "Cl1 0.00 0.00 1.78; Si2 0.52 -2.10 0.93; I3 1.22 -3.15 3.10; Zr(s) -0.22 0.36 -0.96; Si(s) 0.08 -4.13 -0.49; Si(s) 2.12 -1.24 -0.57"}}, "run_times": ["a search for a fragment's poses with the learned potential PET-MAD (57 atoms): 218 s on 16 vCPUs (AMD EPYC).", "a search for a step's saddles with the learned potential PET-MAD (57 atoms): 714 s on 16 vCPUs (Intel Xeon).", "rev-vdW-DF2 search for a saddle and its ends in our DFT code, with the learned potential PET-MAD choosing the steps, 2 runs (57 atoms): 449 to 544 s each on 16 vCPUs (Intel Xeon).", "rev-vdW-DF2 relaxation of a slab in our DFT code (54 atoms): 18 s on 16 vCPUs (AMD EPYC).", "rev-vdW-DF2 single point on a slab in our DFT code, with a search for lower electronic states, 3 runs (54 to 57 atoms): 11 to 146 s each on 16 vCPUs (AMD EPYC, Intel Xeon).", "r²SCAN+rVV10 single point on a slab in our DFT code, with a search for lower electronic states, 2 runs (54 to 57 atoms): 105 to 172 s each on 16 vCPUs (Intel Xeon).", "optB88-vdW single point on a slab in our DFT code, with a search for lower electronic states, 2 runs (54 to 57 atoms): 45 to 50 s each on 16 vCPUs (Intel Xeon).", "RPBE single point on a slab in our DFT code, with a search for lower electronic states, 2 runs (54 to 57 atoms): 16 to 57 s each on 16 vCPUs (AMD EPYC, Intel Xeon).", "searches for saddles and their ends with a learned potential, and not DFT (57 atoms): 8 s on one shared H100.", "rev-vdW-DF2 force constants of an adsorbate by finite differences in our DFT code (57 atoms): 171 s on 16 vCPUs (Intel Xeon)."]}